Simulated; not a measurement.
{"series": "Fluorite oxides with 2 Sc on cation sites and 1 anion vacancy, in a cell of 32 formula units, as a (111) film at +1% strain", "what_changes": "the host", "about": "These values are gathered from the members' own records, and the series may have further members that aren't given here. A pair of members is compared in the methods that have both. The methods disagree on it if two put it in opposite orders, each by more than any stated margin, and it's otherwise too close to tell if one is within that margin. Signs are counted likewise. A percentage is null where the mean size is within the margin. Agreement between methods doesn't show that they're right.", "quantities": [{"quantity": "the monoclinic (P2₁/c) phase's energy over that of the polar phase in the film's named orientation, in meV per formula unit"}, {"quantity": "the tetragonal (P4₂/nmc) phase's energy over that of the polar phase in the film's named orientation, in meV per formula unit"}, {"quantity": "the best-oriented polar phase's energy over that of the polar phase in the film's named orientation, in meV per formula unit"}, {"quantity": "the polar phase's gap, in eV", "methods_and_checks": ["DFT, from structures that the learned potential PET-MAD proposed. Each semilocal functional has its own relaxations, and any other method is a single point on those of r²SCAN+rVV10. A film is a bulk cell, strained from its own composition's stress-free polar phase. The gap counts a defect's level. The nearest checks against measurements follow. The HSE06 gap, against a film of Hf0.5Zr0.5O2: 6% too high on 1 value (mark 10%). This met our marks."], "members": [{"member": "Hf0.5Zr0.5O2", "r²SCAN+rVV10": 3.89, "r²SCAN": 3.97, "PBEsol": 3.51, "LDA": 3.47}, {"member": "HfO2", "r²SCAN+rVV10": 3.93, "r²SCAN": 4.02, "PBEsol": 3.55, "LDA": 3.5}, {"member": "ZrO2", "r²SCAN+rVV10": 3.82, "r²SCAN": 3.89, "PBEsol": 3.44, "LDA": 3.4}], "agreement": {"margin": 0.03, "all methods": {"on_each_member's_sign": {"agree": 3, "disagree": 0}, "on_each_pair's_order": {"agree": 2, "disagree": 0, "too_close_to_tell": 1}}, "r²SCAN against r²SCAN+rVV10": {"on_each_member's_sign": {"agree": 3, "disagree": 0}, "on_each_pair's_order": {"agree": 3, "disagree": 0}, "mean_difference": 0.08, "mean_absolute_difference_as_percent_of_the_mean_size": 2.1, "mean_absolute_difference_in_changes_between_members_as_percent_of_their_mean_size": 18.2}, "PBEsol against r²SCAN+rVV10": {"on_each_member's_sign": {"agree": 3, "disagree": 0}, "on_each_pair's_order": {"agree": 3, "disagree": 0}, "mean_difference": -0.38, "mean_absolute_difference_as_percent_of_the_mean_size": 9.8, "mean_absolute_difference_in_changes_between_members_as_percent_of_their_mean_size": 0.0}, "LDA against r²SCAN+rVV10": {"on_each_member's_sign": {"agree": 3, "disagree": 0}, "on_each_pair's_order": {"agree": 2, "disagree": 0, "too_close_to_tell": 1}, "mean_difference": -0.423, "mean_absolute_difference_as_percent_of_the_mean_size": 10.9, "mean_absolute_difference_in_changes_between_members_as_percent_of_their_mean_size": 9.1}}}, {"quantity": "the barrier to uniform reversal by the tetragonal structure, in meV per formula unit"}, {"quantity": "the barrier to uniform reversal across the cation planes, in meV per formula unit"}, {"quantity": "the barrier on the lowest free path found, in meV per formula unit"}, {"quantity": "the polarisation that reverses by the tetragonal structure, in μC/cm²", "methods_and_checks": ["DFT, from structures that the learned potential PET-MAD proposed. Each semilocal functional has its own relaxations, and any other method is a single point on those of r²SCAN+rVV10. A film is a bulk cell, strained from its own composition's stress-free polar phase. The nearest checks against measurements follow, for r²SCAN+rVV10. The polarisation by the tetragonal route, against spontaneous ones inferred from Y-doped HfO2 films: 12% off on 3 values (mark 20%). This met our marks. That polarisation, against √3 times the remanent one of (111) HfO2 films with Ce, Y or Zr: 2.1 times as large on 5 values (mark 20%); the changes are 46% off; 2 of 2 go the right way. This missed our marks. A remanent value counts only the part of a film that is polar and switches."], "members": [{"member": "Hf0.5Zr0.5O2", "r²SCAN+rVV10": 47.8, "r²SCAN": 46.0, "PBEsol": 48.5, "LDA": 50.5}, {"member": "HfO2", "r²SCAN+rVV10": 48.2, "r²SCAN": 46.4, "PBEsol": 48.6, "LDA": 50.9}, {"member": "ZrO2", "r²SCAN+rVV10": 47.2, "r²SCAN": 45.2, "PBEsol": 48.0, "LDA": 49.8}], "agreement": {"margin": 0.3, "all methods": {"on_each_member's_sign": {"agree": 3, "disagree": 0}, "on_each_pair's_order": {"agree": 2, "disagree": 0, "too_close_to_tell": 1}}, "r²SCAN against r²SCAN+rVV10": {"on_each_member's_sign": {"agree": 3, "disagree": 0}, "on_each_pair's_order": {"agree": 3, "disagree": 0}, "mean_difference": -1.87, "mean_absolute_difference_as_percent_of_the_mean_size": 3.9, "mean_absolute_difference_in_changes_between_members_as_percent_of_their_mean_size": 20.0}, "PBEsol against r²SCAN+rVV10": {"on_each_member's_sign": {"agree": 3, "disagree": 0}, "on_each_pair's_order": {"agree": 2, "disagree": 0, "too_close_to_tell": 1}, "mean_difference": 0.633, "mean_absolute_difference_as_percent_of_the_mean_size": 1.3, "mean_absolute_difference_in_changes_between_members_as_percent_of_their_mean_size": 40.0}, "LDA against r²SCAN+rVV10": {"on_each_member's_sign": {"agree": 3, "disagree": 0}, "on_each_pair's_order": {"agree": 3, "disagree": 0}, "mean_difference": 2.67, "mean_absolute_difference_as_percent_of_the_mean_size": 5.6, "mean_absolute_difference_in_changes_between_members_as_percent_of_their_mean_size": 10.0}}}, {"quantity": "the polarisation that reverses across the cation planes, in μC/cm²", "methods_and_checks": ["DFT, from structures that the learned potential PET-MAD proposed. Each semilocal functional has its own relaxations, and any other method is a single point on those of r²SCAN+rVV10. A film is a bulk cell, strained from its own composition's stress-free polar phase. The nearest checks against measurements follow, for r²SCAN+rVV10. The polarisation by the tetragonal route, against spontaneous ones inferred from Y-doped HfO2 films: 12% off on 3 values (mark 20%). This met our marks. That polarisation, against √3 times the remanent one of (111) HfO2 films with Ce, Y or Zr: 2.1 times as large on 5 values (mark 20%); the changes are 46% off; 2 of 2 go the right way. This missed our marks. A remanent value counts only the part of a film that is polar and switches."], "members": [{"member": "Hf0.5Zr0.5O2", "r²SCAN+rVV10": 68.0, "r²SCAN": 69.2, "PBEsol": 67.7, "LDA": 67.6}, {"member": "HfO2", "r²SCAN+rVV10": 68.7, "r²SCAN": 69.8, "PBEsol": 68.3, "LDA": 68.0}, {"member": "ZrO2", "r²SCAN+rVV10": 67.8, "r²SCAN": 69.1, "PBEsol": 67.6, "LDA": 67.6}], "agreement": {"margin": 0.3, "all methods": {"on_each_member's_sign": {"agree": 3, "disagree": 0}, "on_each_pair's_order": {"agree": 2, "disagree": 0, "too_close_to_tell": 1}}, "r²SCAN against r²SCAN+rVV10": {"on_each_member's_sign": {"agree": 3, "disagree": 0}, "on_each_pair's_order": {"agree": 2, "disagree": 0, "too_close_to_tell": 1}, "mean_difference": 1.2, "mean_absolute_difference_as_percent_of_the_mean_size": 1.8, "mean_absolute_difference_in_changes_between_members_as_percent_of_their_mean_size": 22.2}, "PBEsol against r²SCAN+rVV10": {"on_each_member's_sign": {"agree": 3, "disagree": 0}, "on_each_pair's_order": {"agree": 2, "disagree": 0, "too_close_to_tell": 1}, "mean_difference": -0.3, "mean_absolute_difference_as_percent_of_the_mean_size": 0.4, "mean_absolute_difference_in_changes_between_members_as_percent_of_their_mean_size": 22.2}, "LDA against r²SCAN+rVV10": {"on_each_member's_sign": {"agree": 3, "disagree": 0}, "on_each_pair's_order": {"agree": 2, "disagree": 0, "too_close_to_tell": 1}, "mean_difference": -0.433, "mean_absolute_difference_as_percent_of_the_mean_size": 0.6, "mean_absolute_difference_in_changes_between_members_as_percent_of_their_mean_size": 55.6}}}]}